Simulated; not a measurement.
{"formula": "SrCaAu3", "space_group": "Cmcm", "property": "orbital make-up of the electronic states", "method": {"name": "r²SCAN, with Löwdin's projections of the states", "program": "our DFT code", "known_error": "In our tests on 61 crystals, our DFT code and VASP agreed within 0.05 eV on a centre and 1 point on a share nine times in ten, but another choice of orbitals often changes a share by 10 to 60% of itself, and typically moves a centre by 0.1 eV, or by 0.3 for an early metal's d and 0.7 for a metal's p."}, "notes": ["Our DFT code projects the states on free atoms' orbitals, made orthogonal by Löwdin's method, and our own script averages over energy, so counts and shares are approximate.", "A shell's centre is the mean energy of the middle 80% of its filled states, over all its element's atoms, and its marks are the means around their 10% and 90% points. Its count includes its share of the bonds, so a formally empty shell has one too.", "Energies are from the Fermi level, and states are counted down to −12 eV. A shell may have gaps between its marks, so its centre is a mean and needn't be a level. Weight in a distant band can pull a mark far out, and the centre too.", "Densities of states are of both spins, and are converged to about 5%, except beside narrow peaks and in dips. Those at the Fermi level are averaged over about 0.1 eV, so beside a steep edge they take in its tail.", "The empty d shells of Sr and Ca are projected on for the shares, and not for the counts.", "The d shells of Sr and Ca are wide enough to take in part of the neighbours' states, so their weight at the Fermi level can be too high.", "These states are calculated without spin–orbit coupling, which would split Au 5d."], "caution": "Some of these results are doubtful; see the notes after them.", "values": {"filled_shells": {"Au 5d": {"electrons_per_atom": 9.8, "centre_eV": -4.56, "lower_mark_eV": -5.7, "upper_mark_eV": -3.4}}, "states_at_the_fermi_level_per_eV_per_atom": 0.38, "mean_states_per_eV_per_atom_in_ranges_from_the_fermi_level": {"−1.5 to 0 eV": 0.27, "−0.3 to 0 eV": 0.4, "0 to 0.3 eV": 0.4, "0 to 1.5 eV": 0.55}, "shares_at_the_fermi_level_percent": {"Sr 4d": 20, "Ca 3d": 18, "Au 5d": 7, "the rest": 55}, "states_at_the_fermi_level_per_eV_per_atom_of_its_element": {"Sr 4d": 0.39, "Ca 3d": 0.35, "Au 5d": 0.042}}, "structure": {"cell": {"a": 3.978, "b": 28.268, "c": 4.541}, "sites": [["Sr", "4c", 0, 0.0734, 0.25], ["Ca", "4c", 0, 0.7934, 0.25], ["Au", "4c", 0, 0.3757, 0.25], ["Au", "4c", 0, 0.4729, 0.25], ["Au", "4c", 0, 0.6847, 0.25]], "relaxed_in": "r²SCAN", "starting_structure": "a calculated one from the Alexandria database"}, "ground_state": {"method": "r²SCAN", "program": "our DFT code", "energy_above_hull_meV_per_atom": 6, "magnetic_order": "none"}, "notes_on_the_results": {"notes": ["Within 1.5 eV of the Fermi level the density of states, per eV and atom and averaged over about 0.1 eV, is highest (0.72) at +0.90 eV. Within 1.5 eV of the Fermi level it is lowest (0.18) at −1.05 eV.", "The rest of the states lies in shells that aren't named, such as most elements' outer s, or in no orbital, as between the atoms. At the Fermi level it is so large that the named shells are a poor description. Most metals' empty p shells aren't projected on, so their neighbours' counts and shares take in part of that weight."]}, "run_times": {"this_property": ["Our DFT code, r²SCAN single point with density of states, 2 runs (10 atoms, 648 k-points, 4,335-point k-mesh for the density of states): 62 to 92 s each on 16 vCPUs (AMD EPYC).", "Of these, the runs added for the analysis of the shells (methods run: r²SCAN) used 25 vCPU-minutes.", "Of these, the runs added for the analysis of the Fermi level (methods run: r²SCAN) used 17 vCPU-minutes.", "A calculation may also rest on runs that weren't added for it."]}}